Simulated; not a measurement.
{"formula": "CaCuAs", "space_group": "P6_3/mmc", "property": "point defect", "of": {"defect": "interstitial H"}, "method": {"name": "r²SCAN supercell at one k-point, searched from several starting structures in PBEsol, corrected for its size, and set against HSE06's band edges", "program": "VASP 6.6.1, with our DFT code for the band edges and the permittivity, and pydefect 0.10.1 for the correction", "known_error": "Hydrogen's levels were 0.07 eV from measured ones on average in eight semiconductors; formation energies were 0.5 eV off for Schottky and Frenkel pairs, nearly all in halides, and a like calculation of neutral oxygen vacancies was 0.8 eV off."}, "notes": ["Charges from +1 to −1 were calculated, in a supercell of 48 atoms whose images lie 10.7 Å apart. There, at one mean-value k-point, away from Γ, VASP relaxed eleven defect structures with PBEsol, and then, with r²SCAN, the best at each charge that the defect held. A relaxation stops, often at its first step in the second functional, once it is predicted to gain under 4 meV more in the first or 8 meV in the second, and that gain is counted. One that runs out of steps may have up to 50 meV left. The size correction (after Kumagai and Oba) uses a static permittivity of 20 to 22 by axis.", "H₂ is taken as no richer than at 1000 K and 1 bar, and all else is at 0 K."], "caution": "Some of these results are doubtful; see the notes after them.", "structure": {"cell": {"a": 4.158, "c": 7.945}, "sites": [["Ca", "2a", 0, 0, 0], ["Cu", "2c", "1/3", "2/3", 0.25], ["As", "2d", "1/3", "2/3", 0.75]], "relaxed_in": "r²SCAN", "starting_structure": "a calculated one from the Materials Project"}, "values": {"host_band_gap_eV": 0.52, "stable_charges": [0, -1], "transition_levels": [{"charges": "0/-1", "above_valence_band_eV": 0.01, "below_conduction_band_eV": 0.51, "kind": "shallow acceptor"}], "formation_energy_with_fermi_level_at_valence_band_top_eV": {"0": 0.89, "-1": 0.9}, "formation_energy_with_fermi_level_in_mid_gap_eV": 0.64, "growth_for_these_energies": {"favours_the_defect": "most", "chemical_potentials_from_elements_at_0_K_eV": {"H": -0.71}, "in_equilibrium_with": ["H₂ gas at 1000 K and 1 bar"]}}, "ground_state": {"method": "r²SCAN", "program": "our DFT code", "energy_above_hull_meV_per_atom": 0, "magnetic_order": "none"}, "notes_on_the_results": {"notes": ["Aligned by the mean electrostatic potential, HSE06's valence-band top lies 0.27 eV below r²SCAN's, and its conduction-band bottom 0.12 eV above r²SCAN's, whose gap is 0.13 eV with the supercell's settings. Unless it is said below, a deep level stays put while those edges move, so its depth changes by that edge's shift.", "The level (0/−1) is shallow: no deeper state of its hole was found by a search that began in PBEsol, and a hydrogen-like model with a calculated band mass of 0.2 free-electron masses binds it by under 0.01 eV.", "At a charge of −1, it has 1 Cu at 1.61 Å and 3 Ca at 2.27 to 2.32 Å.", "With the Fermi level at the valence-band top, the formation energy is 2.40 eV at a charge of +1. By these runs that charge is never stable, and in a larger cell the defect may not keep it.", "Only its likeliest places were calculated, so a lower one may have been missed. With so narrow a gap in r²SCAN the bands are far from parabolic, so the band mass is rough, and so is a shallow level's depth. Only the nearest neighbours are listed, so longer bonds may be left out.", "The remaining notes are on the crystal's structure and ground state.", "In r²SCAN, a gap as narrow as this crystal's is often half the real one, or less."]}, "run_times": {"this_property": ["Our DFT code, r²SCAN single point (6 atoms, 108 k-points): 4 s on 4 vCPUs (AMD EPYC).", "Our DFT code, HSE06 single point with band energies (6 atoms, 196 k-points, bands at 2 k-points): 40 s on 16 vCPUs (AMD EPYC).", "Our DFT code, r²SCAN single point with band energies (6 atoms, 196 k-points, bands at 4 k-points): 6 s on 4 vCPUs (AMD EPYC).", "Our DFT code, r²SCAN DFPT Γ-point phonons, permittivity and Born charges with their ground state (6 atoms, 256 k-points, further k-points of its own for the field's response): 41 s on 16 vCPUs (AMD EPYC).", "pydefect, finite-size charge corrections, 11 runs: 2 to 3 s each on 4 vCPUs, summing to 29 s.", "Its runs, timed or not, include those on the perfect crystal, and any on an element, but not those behind its hull of competing phases."]}}